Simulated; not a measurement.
{"subject": "Diffusion of one Ir adatom on Ir(111)", "series": ["Adatoms on Ir(111), in which the adatom changes", "Ir adatoms on metals' close-packed faces, in which the substrate's metal changes", "Metals' own adatoms on metals' close-packed faces, in which the metal changes"], "substrate": "The cell has Ir₆₄ and one adatom, in 10.84 × 10.84 Å at 60°, and is 22.1 Å high. It was cut from the fcc crystal (a = 3.834 Å in r²SCAN+rVV10), with close-packed rows along x, and its lowest 32 atoms are held. The clean slab was relaxed in each semilocal method, also from one random shake, which found nothing lower by over 0.02 eV. No other reconstruction was tried, whatever the real face does.", "method": {"r²SCAN+rVV10": "Plane-wave PAW in the DFT code, with a cutoff of 570 eV (the middle of a smooth one), 3 × 3 k-points centred on Γ, Gaussian smearing of 0.15 eV extrapolated to zero, and a dipole correction. Spin is collinear, with a free moment. Each site and saddle is converged to 0.03 eV/Å on DFT's own forces, and each saddle's DFT curvature along its path is negative or nearly zero, unless a doubt says otherwise. Forces had an SCF tolerance of 1e-6 eV an atom, which is looser than the default. Each energy had the default, and the program's search for lower electronic states.", "PBEsol": "Converged in the same way at its own lattice constant (-0.1%), with a cutoff of 420 eV. Its points began at r²SCAN+rVV10's, and it had no search of its own for other sites or paths.", "RPBE": "Converged in the same way at its own lattice constant (+1.4%), with a cutoff of 420 eV. Its points began at r²SCAN+rVV10's, and it had no search of its own for other sites or paths.", "search": "The learned potential PET-MAD-S v1.6.0, corrected to this case's 11 r²SCAN+rVV10 points, proposed the structures. From 6 unlike places it found 2 sites and traced 2 paths between sites, and 4 exchanges with one surface atom, of which DFT followed the lowest if it came within about 0.6 eV of the hops. Every energy here is DFT's, but which sites a saddle joins, and the stability of each point in other directions, rest on that corrected potential.", "left_out": "The energies have no zero-point or thermal part, and no spin–orbit coupling. The cell is neutral, and the surface has no defects but those named."}, "known_errors": ["Against 87 measured barriers on flat faces, mostly of metals, r²SCAN+rVV10's median error is 26% (0.08 eV), more often too high than too low, which misses our mark of 20%. Between cases that share an adatom or a substrate and differ by over 0.1 eV, it has the right order in 169 of 186 pairs, with a mean error of 47% of the mean difference. The measurements have errors too, and those of different laboratories sometimes differ severalfold. On the 67 that all three have, the median errors are 25% in r²SCAN+rVV10, 26% in PBEsol and 19% in RPBE.", "Against 26 measured adsorption energies of metal atoms, nearly all on metals, r²SCAN+rVV10's median error is 26% (0.53 eV; always guessing the measured median gives 15%), and it binds too strongly in 21. That misses our mark of 10%.", "A harder search from other starts, begun on another potential, was made for 24 random cases of this sort. It changed none of 31 barriers by over 0.03 eV, and 2 more had a value in only one of the searches. Rearranged structures are only met by chance, and it met one over 0.1 eV below the usual search's lowest in 1 of those cases. In one its lowest site was 1.6 eV (20%) higher.", "In 15 random cases on flat metals, two more layers with a finer k-mesh and more vacuum changed barriers by a mean of 0.01 eV (2% of their mean size) and at most 0.03 eV, and adsorption energies by a mean of 0.04 eV (1% or less of their mean size) and at most 0.14 eV. In 1 case the larger cell gave no barrier. In one more the two cells' lowest sites were unlike structures, 2.8 eV apart.", "In 11 random cases on flat metals, a wider cell changed barriers by a mean of 0.01 eV (3% of their mean size) and at most 0.07 eV, and adsorption energies by a mean of 0.04 eV (1% of their mean size) and at most 0.11 eV. In one more the two cells' lowest sites were unlike structures, 1.1 eV apart."], "meanings": "An adsorption energy is from the clean slab and the free atom, and is negative where the atom binds. A barrier for hopping is the highest saddle on the lowest route that was found from the adatom's lowest site to a copy of it, less that site's energy. A structure counts as rearranged, and not as a site, if an atom of the slab has left its place, or if the adatom lies over 2 Å below where it would touch the slab from above (by covalent radii).", "energies_eV": {"barrier for hopping, in the easiest direction": {"r²SCAN+rVV10": 0.352, "PBEsol": 0.399, "RPBE": 0.367}, "adsorption energy": {"r²SCAN+rVV10": -5.42, "PBEsol": -6.134, "RPBE": -4.722}}, "agreement_between_methods": ["The barrier for hopping spans 0.047 eV among these 3 methods, or 13% of their mean size.", "The adsorption energy spans 1.412 eV among these 3 methods, or 26% of their mean size.", "They agree on the sign of each energy that more than one of them gives."], "rates_per_second": {"about": "At 25, 100, 250 and 400 °C, for crossing one copy of that saddle from the site that its barrier counts from, by transition-state theory with no tunnelling or recrossing. Every method takes r²SCAN+rVV10's prefactors, which treat the adatom alone, on a held slab, as a quantum harmonic oscillator. The prefactors haven't been checked against measurements, and an error of 0.1 eV in a barrier changes a rate 49-fold at 25 °C and 5.6-fold at 400 °C.", "hopping, in the easiest direction": {"prefactor": "2.4e12, 2.4e12, 2.4e12, 2.4e12 (from vibrations of 2.7, 2.7 and 4.9 THz at the site, and 3.0 and 5.0 THz across the saddle)", "r²SCAN+rVV10": "2.7e6, 4.2e7, 9.7e8, 5.5e9", "PBEsol": "4.3e5, 9.8e6, 3.4e8, 2.5e9", "RPBE": "1.5e6, 2.7e7, 7.0e8, 4.3e9", "fastest_over_slowest": "6.2, 4.3, 2.8, 2.2"}}, "routes_in_r²SCAN+rVV10": {"barrier for hopping, in the easiest direction": "Routes of this height span the whole plane. On the corrected potential one of them has 2 moves, of 1.6 and 1.6 Å, and advances by (-1.4, -2.4) Å."}, "sites_and_saddles_in_r²SCAN+rVV10": {"lowest site": {"place": "an hcp hollow (above an atom of the second layer)", "nearest_neighbours_A": "3 Ir at 2.44", "height_over_the_clean_slab's_outermost_atom_A": 1.83, "most_displaced_atom_of_the_slab": "Ir, by 0.15 Å", "adatom's_Bader_charge_e": -0.06, "adatom's_Hirshfeld_moment_muB": 0.94, "cell's_moment_muB": 1.52, "change_in_the_work_function_eV": -0.47, "atoms_around_the_adatom_A": "Ir 0.00 0.00 0.00; Ir 1.47 0.85 -1.76; Ir -1.47 0.85 -1.76; Ir 0.00 -1.69 -1.76; Ir 2.73 -1.58 -1.83; Ir 0.00 3.16 -1.83; Ir -2.74 -1.58 -1.83; Ir 0.00 0.00 -3.98"}, "saddle of the hop": {"energy_over_the_lowest_site_eV": 0.352, "place": "a bridge", "nearest_neighbours_A": "2 Ir at 2.40", "height_over_the_clean_slab's_outermost_atom_A": 1.93, "most_displaced_atom_of_the_slab": "Ir, by 0.14 Å", "adatom's_Bader_charge_e": -0.04, "adatom's_Hirshfeld_moment_muB": 1.28, "cell's_moment_muB": 2.06, "change_in_the_work_function_eV": -0.51, "adatom's_rough_share_of_the_motion_along_the_path": 0.94, "atoms_around_the_adatom_A": "Ir 0.00 0.00 0.00; Ir 1.48 0.01 -1.89; Ir -1.48 0.01 -1.89; Ir 0.00 2.31 -1.87; Ir 0.00 -2.35 -1.87; Ir 2.74 2.36 -1.92; Ir -2.74 2.36 -1.92; Ir 2.73 -2.38 -1.93; Ir -2.73 -2.38 -1.93; Ir 0.00 -0.80 -4.09"}, "other site 1": {"energy_over_the_lowest_site_eV": 0.077, "place": "an fcc hollow (above no atom of the second layer)", "nearest_neighbours_A": "3 Ir at 2.46", "height_over_the_clean_slab's_outermost_atom_A": 1.92, "most_displaced_atom_of_the_slab": "Ir, by 0.12 Å", "adatom's_Bader_charge_e": -0.05, "adatom's_Hirshfeld_moment_muB": 1.02, "cell's_moment_muB": 1.91, "change_in_the_work_function_eV": -0.51, "atoms_around_the_adatom_A": "Ir 0.00 0.00 0.00; Ir 0.00 1.64 -1.83; Ir -1.42 -0.82 -1.83; Ir 1.42 -0.82 -1.83; Ir 2.74 1.58 -1.92; Ir 0.00 -3.16 -1.91; Ir -2.74 1.58 -1.92"}}, "clean_surface": {"work_function_eV": {"r²SCAN+rVV10": 5.57, "PBEsol": 5.57, "RPBE": 5.31}, "top_layer's_d_band_centre_from_the_Fermi_level_eV": {"r²SCAN+rVV10": {"Ir": -2.32}}}, "free_atom": {"moment_muB": {"r²SCAN+rVV10": 3.0, "PBEsol": 3.0, "RPBE": 3.0}}, "run_times": ["r²SCAN+rVV10 relaxation of a bulk metal in the DFT code (1 atoms): 12 s on 8 vCPUs (AMD EPYC).", "r²SCAN+rVV10 relaxation of a clean slab (64 atoms): 551 s on 16 vCPUs (AMD EPYC).", "search for sites and paths on the learned potential PET-MAD-S v1.6.0 (65 atoms): 193 s on 8 vCPUs (AMD EPYC).", "r²SCAN+rVV10 single points that steer the search in the DFT code, 2 runs (65 atoms): 155 to 160 s each on 16 vCPUs (AMD EPYC).", "search for sites and paths on the learned potential PET-MAD-S v1.6.0, corrected to the DFT points so far, 5 runs (65 atoms): 61 to 118 s each on 8 vCPUs (AMD EPYC, Intel Xeon).", "r²SCAN+rVV10 points that settle a minimum, and its search for lower states, in the DFT code, 2 runs (65 atoms): 452 to 491 s each on 16 vCPUs (AMD EPYC).", "r²SCAN+rVV10 points that settle a saddle, and its search for lower states, in the DFT code (65 atoms): 578 s on 16 vCPUs (AMD EPYC).", "r²SCAN+rVV10 single point of a clean slab, with the search for lower states, in the DFT code (64 atoms): 474 s on 16 vCPUs (AMD EPYC).", "r²SCAN+rVV10 states of a free atom in the DFT code (1 atoms): 242 s on 8 vCPUs (AMD EPYC).", "r²SCAN+rVV10 single points for the adatom's vibrations in the DFT code, 2 runs (65 atoms): 501 to 511 s each on 16 vCPUs (AMD EPYC).", "PBEsol relaxation of a bulk metal in the DFT code (1 atoms): 8 s on 8 vCPUs (AMD EPYC).", "PBEsol relaxation of a clean slab, 2 runs (64 atoms): 17 to 185 s each on 16 vCPUs (AMD EPYC).", "PBEsol single point of a clean slab, with the search for lower states, in the DFT code (64 atoms): 175 s on 16 vCPUs (AMD EPYC).", "PBEsol states of a free atom in the DFT code (1 atoms): 30 s on 8 vCPUs (AMD EPYC).", "PBEsol points that settle a minimum, and its search for lower states, in the DFT code, 2 runs (65 atoms): 212 to 373 s each on 16 vCPUs (AMD EPYC).", "PBEsol points that settle a saddle, and its search for lower states, in the DFT code (65 atoms): 378 s on 16 vCPUs (AMD EPYC).", "RPBE relaxation of a bulk metal in the DFT code (1 atoms): 9 s on 8 vCPUs (AMD EPYC).", "RPBE relaxation of a clean slab, 2 runs (64 atoms): 16 to 190 s each on 16 vCPUs (AMD EPYC).", "RPBE single point of a clean slab, with the search for lower states, in the DFT code (64 atoms): 210 s on 16 vCPUs (AMD EPYC).", "RPBE states of a free atom in the DFT code (1 atoms): 49 s on 8 vCPUs (AMD EPYC).", "RPBE points that settle a minimum, and its search for lower states, in the DFT code, 2 runs (65 atoms): 308 to 350 s each on 16 vCPUs (AMD EPYC).", "RPBE points that settle a saddle, and its search for lower states, in the DFT code (65 atoms): 295 s on 16 vCPUs (AMD EPYC)."]}